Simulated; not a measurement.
{"formula": "C4H8MnN2O6", "space_group": "C2/c", "property": "dielectric response", "method": {"name": "r²SCAN+U+rVV10 (U = 1.7 eV on Mn) finite displacements for the vibrations and the Born charges, by forces and Berry phases, and HSE06 perturbation theory for the electronic permittivity, at 0 K, in its magnetic order", "program": "dft", "known_error": "In our tests of this method on magnetic insulators in which HSE06 gave a value, most of them with a U, the electronic permittivity was typically 5% from the measured one (12 crystals, whose mean errors reached 10%), and the static one typically 7% (15, many measured at room temperature, whose mean errors reached 21%), but no tested crystal was molecular or hydrogen-bonded."}, "notes": ["Perturbation theory here doesn't take r²SCAN with spin, so the electronic permittivity is HSE06's, on the same structure.", "Harmonic stretches of bonds to H lie several per cent above the real ones.", "Any group that turns in the real crystal, and would add to the static permittivity, is held here in one orientation.", "The indices and the reflectance, at normal incidence, hold well below the gap and above the vibrations, and the polarisability is by Clausius and Mossotti's relation. A single permittivity is a mean over directions, and the single index and the reflectance follow from the mean electronic permittivity. The principal indices are listed lowest first, and the birefringence is their spread.", "Tensors have x along a and y in the plane of a and b, and a Born tensor is that of the atom at its site's listed position, with a row for each direction of the field. An element's sites are numbered in the structure's order.", "The listed frequencies are harmonic, at Γ and transverse, with each degenerate set given once. Stability away from Γ wasn't calculated.", "The remaining notes are on the crystal's structure and ground state.", "In our tests on oxides of divalent Mn or Ni, the gap in r²SCAN with a U was mostly too narrow, by up to 1.8 eV.", "r²SCAN+U+rVV10 can choose the wrong magnetic order, or give one to a crystal that really has none."], "caution": "The crystal's structure or ground state is in some doubt; see the notes after the results.", "structure": {"cell": {"a": 12.72, "b": 8.755, "c": 8.089, "beta": 115}, "sites": [["N", "8f", 0.0704, 0.2085, 0.3978], ["H", "4e", 0, 0.4031, 0.25], ["H", "4e", 0, 0.6897, 0.25], ["H", "8f", 0.076, 0.0917, 0.3972], ["H", "8f", 0.1215, 0.2693, 0.512], ["H", "8f", 0.2476, 0.0671, 0.6738], ["Mn", "4c", 0.25, 0.25, 0], ["C", "4e", 0, 0.279, 0.25], ["C", "4e", 0, 0.8156, 0.25], ["C", "8f", 0.2092, 0.4928, 0.7062], ["O", "8f", 0.09, 0.1176, 0.86], ["O", "8f", 0.1639, 0.4461, 0.0517], ["O", "8f", 0.2078, 0.3513, 0.7343]], "relaxed_in": "r²SCAN+U+rVV10 (U = 1.7 eV on Mn)", "starting_structure": "a measured one from the Crystallography Open Database"}, "values": {"static_permittivity": 4.69, "electronic_permittivity": 2.42, "ionic_permittivity": 2.27, "refractive_index": 1.56, "principal_refractive_indices": [1.431, 1.596, 1.631], "birefringence": 0.2, "reflectance_below_the_gap": 0.047, "electronic_polarisability_Å3_per_formula_unit": 15.6, "static_permittivity_tensor": [[4.33, 0, 0.25], [0, 4.61, 0], [0.25, 0, 5.12]], "electronic_permittivity_tensor": [[2.11, 0, 0.18], [0, 2.55, 0], [0.18, 0, 2.6]], "born_charges_e": [{"site": "N", "mean": -1.08, "tensor": [[-0.64, 0.15, -0.39], [0.01, -0.88, -0.15], [-0.38, 0.38, -1.71]]}, {"site": "H1", "mean": 0.14, "tensor": [[0.19, 0, 0.01], [0, 0.06, 0], [0, 0, 0.19]]}, {"site": "H2", "mean": -0.01, "tensor": [[0.12, 0, -0.02], [0, -0.26, 0], [-0.02, 0, 0.12]]}, {"site": "H3", "mean": 0.51, "tensor": [[0.33, -0.06, -0.06], [-0.11, 0.99, 0.06], [-0.08, -0.01, 0.21]]}, {"site": "H4", "mean": 0.62, "tensor": [[0.4, 0.16, 0.18], [0.13, 0.44, 0.47], [0.19, 0.45, 1.02]]}, {"site": "H5", "mean": -0.02, "tensor": [[0.13, 0.04, -0.04], [0.02, -0.04, 0.15], [-0.04, 0.17, -0.15]]}, {"site": "Mn", "mean": 2.47, "tensor": [[2.29, 0.18, 0.14], [-0.16, 2.5, -0.31], [0.01, 0.35, 2.61]]}, {"site": "C1", "mean": 1.08, "tensor": [[0.51, 0, 0.68], [0, 0.51, 0], [0.7, 0, 2.21]]}, {"site": "C2", "mean": 1.59, "tensor": [[1.72, 0, 1.5], [0, 1.28, 0], [1.32, 0, 1.76]]}, {"site": "C3", "mean": 1.63, "tensor": [[0.3, 0.39, -0.1], [0.15, 2.61, -0.94], [0.09, -0.84, 1.97]]}, {"site": "O1", "mean": -1.43, "tensor": [[-1.57, 0.32, -0.92], [-0.01, -1.3, 0.17], [-0.84, 0.36, -1.41]]}, {"site": "O2", "mean": -1.37, "tensor": [[-0.74, 0.26, 0.16], [0.2, -1.52, -1.0], [0.04, -0.52, -1.85]]}, {"site": "O3", "mean": -1.5, "tensor": [[-0.63, -0.37, 0.02], [-0.24, -2.35, 0.24], [0.02, 0.66, -1.51]]}], "infrared_active_frequencies_cm-1": [73, 82, 94, 96, 106, 119, 123, 139, 140, 142, 145, 176, 177, 185, 189, 207, 208, 229, 233, 236, 256, 258, 270, 288, 298, 315, 316, 611, 758, 767, 789, 791, 794, 823, 887, 1054, 1056, 1060, 1106, 1130, 1168, 1341, 1373, 1378, 1379, 1391, 1394, 1406, 1457, 1585, 1603, 1611, 1626, 1703, 1745, 2980, 2981, 2983, 3174, 3193, 3264, 3327, 3341], "permittivity_that_each_adds": [0.01, 0.02, 0.03, 0.01, 0.01, 0.07, 0.0, 0.25, 0.04, 0.01, 0.01, 0.29, 0.04, 0.02, 0.03, 0.07, 0.09, 0.21, 0.06, 0.01, 0.18, 0.04, 0.01, 0.02, 0.16, 0.13, 0.09, 0.01, 0.0, 0.07, 0.0, 0.02, 0.02, 0.0, 0.0, 0.0, 0.0, 0.0, 0.0, 0.0, 0.0, 0.01, 0.03, 0.01, 0.0, 0.01, 0.0, 0.01, 0.0, 0.01, 0.04, 0.05, 0.0, 0.0, 0.02, 0.0, 0.0, 0.0, 0.0, 0.02, 0.0, 0.01, 0.02], "other_optical_frequencies_cm-1": [48, 61, 67, 100, 112, 120, 122, 123, 126, 157, 160, 168, 182, 187, 198, 210, 213, 224, 234, 258, 259, 273, 298, 344, 608, 776, 784, 790, 798, 811, 839, 901, 1055, 1056, 1059, 1111, 1130, 1167, 1342, 1374, 1380, 1383, 1389, 1393, 1405, 1454, 1577, 1592, 1612, 1678, 1696, 1751, 2978, 2983, 2983, 3173, 3189, 3252, 3326, 3336], "highest_polar_longitudinal_frequency_cm-1": 3381}, "ground_state": {"method": "r²SCAN+U+rVV10", "program": "dft", "energy_above_hull_meV_per_atom": 125, "magnetic_order": "antiferromagnetic"}, "notes_on_the_results": {"notes": ["Of the 2.27 that the ions add to the mean permittivity, 0.29 comes from the vibration at 176 cm⁻¹ (kinetic energy 55% O, 15% H, 12% Mn and 11% N), 0.25 from that at 139 cm⁻¹ (63% O, 10% Mn and 10% N) and 0.21 from that at 229 cm⁻¹ (45% O, 26% Mn and 19% C). The polar vibrations' mean frequency, weighted by what each adds and taken over inverse squares, is 209 cm⁻¹. That leaves out those under 119 cm⁻¹, which together add only 0.07.", "The lowest optical vibration's kinetic energy is 56% O, 27% C and 11% N, and the highest one's 90% H and 10% N.", "The structure's symmetry forbids piezoelectricity.", "For comparison, the crystal was relaxed again and calculated wholly in PBEsol, with a U of 3.9 eV on Mn, without dispersion forces. Its volume there is 10.3% larger. Its gap on the k-mesh is then 3.75 eV. That gives a mean electronic permittivity of 2.42 and a static one of 4.79, with the lowest vibration at 46 cm⁻¹. That relaxation, and any run in PBEsol with phonons or Berry phases, count in this record's times, but not in its values.", "The remaining notes are on the crystal's structure and ground state.", "Its volume ends 6% smaller than in the measured structure from which it began.", "In rougher runs, whose k-points may differ, another magnetic order lies only 2.1 meV per Mn above the one that is given, and has a gap in r²SCAN+U+rVV10 that is about 0.3 eV narrower."]}, "run_times": {"this_property": ["r²SCAN+U+rVV10 finite-difference Γ-point phonons with their ground state (42 atoms, 24 k-points, spin-polarised): 18 min on 16 vCPUs (AMD EPYC).", "r²SCAN+U+rVV10 single point with Berry-phase polarisation, 64 runs (42 atoms, 3×3×3 k-mesh, spin-polarised): 9 to 36 s each on 16 vCPUs, summing to 17 min.", "HSE06 single point (42 atoms, 9 k-points, spin-polarised): 31 s on 16 vCPUs (AMD EPYC).", "HSE06 DFPT permittivity and Born charges with their ground state (42 atoms, 9 k-points, further k-points of its own for the field's response, spin-polarised): 7.4 min on 32 vCPUs (Intel Xeon).", "PBEsol+U single point (42 atoms, 24 k-points, spin-polarised): 9 s on 16 vCPUs (AMD EPYC).", "PBEsol+U relaxation, 3 runs (42 atoms, spin-polarised): from 15 s (24 k-points, 2 steps) to 29 s (96 k-points, 2 steps) on 16 vCPUs (AMD EPYC), summing to 70 s.", "PBEsol+U single point with band energies, 2 runs (42 atoms, 96 k-points, spin-polarised): 47 s (bands at 82 k-points) and 50 s (bands at 120 k-points) on 16 vCPUs (AMD EPYC).", "PBEsol+U DFPT Γ-point phonons, permittivity and Born charges with their ground state (42 atoms, 24 k-points, further k-points of its own for the field's response, spin-polarised): 3.3 min on 16 vCPUs (AMD EPYC).", "Together these used 15 vCPU-hours."]}}